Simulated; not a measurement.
{"formula": "AgVO3", "space_group": "Cm", "property": "spin–orbit splittings at the band edges", "method": {"name": "r²SCAN with spin–orbit coupling", "program": "dft", "known_error": "In our tests on 11 semiconductors with no atom heavier than tellurium, r²SCAN's split-off energies were typically 5% under the measured ones (in Carrier and Wei, arXiv:cond-mat/0403409), while its gaps are usually too narrow, and its spin splittings have had only one test against measurement (Sakano et al., arXiv:1205.3005)."}, "notes": ["The bands, and so the gap, were made self-consistent with spin–orbit coupling, with no atom moved.", "Coordinates of k are in the reciprocal axes of the conventional cell.", "The remaining notes are on the crystal's structure and ground state.", "r²SCAN puts Cu's and Ag's filled d levels too high, so such a compound's gap is typically 0.8 to 1.5 eV too narrow, and can close."], "structure": {"cell": {"a": 18.102, "b": 3.553, "c": 8.012, "beta": 104.64}, "sites": [["Ag", "2a", 0, 0, 0], ["Ag", "2a", 0.0988, 0, 0.7311], ["Ag", "2a", 0.2973, 0, 0.908], ["Ag", "2a", 0.5508, 0, 0.3697], ["V", "2a", 0.2293, 0, 0.4303], ["V", "2a", 0.4204, 0, 0.6383], ["V", "2a", 0.6772, 0, 0.0944], ["V", "2a", 0.8718, 0, 0.3021], ["O", "2a", 0.1427, 0, 0.4644], ["O", "2a", 0.2005, 0, 0.1529], ["O", "2a", 0.2894, 0, 0.6248], ["O", "2a", 0.3601, 0, 0.3651], ["O", "2a", 0.4278, 0, 0.8517], ["O", "2a", 0.5129, 0, 0.6302], ["O", "2a", 0.5851, 0, 0.104], ["O", "2a", 0.6711, 0, 0.8814], ["O", "2a", 0.7388, 0, 0.3607], ["O", "2a", 0.8125, 0, 0.1024], ["O", "2a", 0.8988, 0, 0.575], ["O", "2a", 0.9586, 0, 0.27]], "relaxed_in": "r²SCAN", "starting_structure": "a calculated one from the Materials Project"}, "values": {"r²SCAN_gap_without_the_coupling_eV": 1.74, "r²SCAN_gap_with_the_coupling_eV": 1.72, "valence_top_at": "near k = (0.32, 0.34, 0.18)", "conduction_bottom_at": "near k = (0, 0.44, 0)", "valence_spin_splitting_meV": 3, "conduction_spin_splitting_meV": 2}, "ground_state": {"method": "r²SCAN", "program": "dft", "energy_above_hull_meV_per_atom": 0, "magnetic_order": "none"}, "notes_on_the_results": {"notes": ["Without the coupling, neither edge is a threefold level that lies clear of the other bands, so no split-off energy is given.", "Spins at the valence edge: the band's two branches lie 3.1 meV apart. The edge is a valley away from the k-points at which time reversal makes them meet, so it has no linear coefficient.", "Spins at the conduction edge: the band's two branches lie 1.9 meV apart. The edge is a valley away from the k-points at which time reversal makes them meet, so it has no linear coefficient."]}, "run_times": {"this_property": ["r²SCAN+SOC single point with band energies (20 atoms, 60 k-points, with a search for the band edges over many further k-points): 11 min on 16 vCPUs (AMD EPYC)."]}}